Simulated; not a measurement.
{"formula": "AgMgGaTe3", "space_group": "Cm", "property": "electronic permittivity and Born charges", "method": {"name": "HSE06 perturbation theory, with the ions held, on the structure from r²SCAN+rVV10", "program": "dft", "known_error": "In our tests of HSE06 on 19 crystals without moments, the electronic permittivity was typically 2% from the measured one, and at worst 35% too low."}, "notes": ["Those differ slightly, which adds to the error of any difference between the runs, and can by itself fail a check.", "The structure's stability wasn't tested in HSE06.", "The values leave out spin–orbit coupling.", "The remaining notes are on the crystal's structure and ground state.", "r²SCAN+rVV10 puts Cu's and Ag's filled d levels too high, so such a compound's gap is typically 0.6 to 1.1 eV too narrow, and can close."], "caution": "Some of these results are doubtful; see the notes after them.", "values": {"electronic_permittivity": null, "refractive_index": null, "principal_refractive_indices": null, "birefringence": null, "reflectance_below_the_gap": null, "electronic_polarisability_Å3_per_formula_unit": null, "electronic_permittivity_tensor": null, "born_charges_e": null}, "structure": {"cell": {"a": 14.784, "b": 4.408, "c": 6.409, "beta": 115.9}, "sites": [["Ag", "2a", 0, 0, 0], ["Mg", "2a", 0.328, 0, 0.3292], ["Ga", "2a", 0.6594, 0, 0.6423], ["Te", "2a", 0.1619, 0, 0.8896], ["Te", "2a", 0.4988, 0, 0.2574], ["Te", "2a", 0.8239, 0, 0.5852]], "relaxed_in": "r²SCAN+rVV10", "starting_structure": "a calculated one, made by putting other elements into a structure from the Materials Project or the Crystallography Open Database and relaxing it with the learned potential PET-OMat"}, "ground_state": {"method": "r²SCAN+rVV10", "program": "dft", "energy_above_hull_meV_per_atom": 31, "magnetic_order": "none"}, "notes_on_the_results": {"notes": ["The numbers that follow are only as calculated, and are too unsure to count as results. The response to a field didn't converge with the k-points of our usual mesh, and no finer one was run.", "Electronic permittivity ε∞, with the ions held: 6.95 along b, and from 6.80 to 6.91 in the plane of a and c, with a mean of 6.89. Well below the gap and above the vibrations, the mean gives a refractive index of 2.625, and the birefringence is 0.029.", "Born charges in e, as means over directions: Ag +1.05, Mg +1.98 (principal values +1.76, +2.00 and +2.20), Ga +2.58 (principal values +2.16, +2.52 and +3.07), Te1 −1.97 (principal values −2.69, −1.99 and −1.22), Te2 −1.76 (principal values −2.20, −1.70 and −1.39), Te3 −1.89 (principal values −2.29, −1.80 and −1.59).", "Where the gap without exact exchange is narrow or closed, as it is here, HSE06's electronic permittivity can be far off."]}, "run_times": {"this_property": ["HSE06 single point (6 atoms, 48 k-points): 19 s on 16 vCPUs (AMD EPYC).", "HSE06 DFPT permittivity and Born charges with their ground state (6 atoms, 48 k-points): 13 min on 16 vCPUs (AMD EPYC).", "r²SCAN DFPT permittivity and Born charges with their ground state (6 atoms, 48 k-points): 48 s on 16 vCPUs (AMD EPYC).", "r²SCAN DFPT permittivity and Born charges with their ground state (6 atoms, 192 k-points, further k-points of its own for the field's response): 47 s on 16 vCPUs (AMD EPYC).", "Together these used 4.0 vCPU-hours."]}}